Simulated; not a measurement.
{"material": "amorphous Ti₀.₆Si₀.₄O₂ on AlGaAs₂", "family": "amorphous insulators on silicon, germanium and other cubic channels", "design": {"channel": "AlGaAs2", "host": "Ti", "guest": "Si", "share": 0.4, "nitrogen": 0}, "what": "one periodic stack of amorphous Ti₀.₆Si₀.₄O₂ and AlGaAs₂(001), with two interfaces", "formula": "Al24Ga24Ti27As40O102Si18", "method": "A stack is periodic, with two abrupt interfaces on AlGaAs₂(001), and has no native oxide, interlayer, hydrogen or fixed charge. Both of the channel's faces end in Al and Ga. The insulator has just enough extra anions to take the electrons of the faces' cut bonds. The channel is an unstrained, ordered cell of eight atoms, and not a random alloy. The insulator was melted and quenched between the faces by the learned potential PET-MAD, with every mass set to 25 u, under restraints that keep the channel whole, its back bonds free of anions, the anions apart and the film unpolarised. Then r²SCAN relaxed it for up to about eight steps at one k-point, with the channel's inner planes held, and lined up the two sides by the potentials at their atoms. The insulator's edges are medians over 6 cells of the glass alone, which PET-MAD quenched and r²SCAN relaxed. They are from PBE0 with 1/ε∞ of exact exchange, in one snapshot of PET-MAD's zero-point and 300 K vibrations. The channel's edges are HSE06's at r²SCAN's lattice, with the valence edge raised as spin–orbit coupling raises r²SCAN's. The code is our DFT code, but for the channel's lattice and spin–orbit shift and the glass's ε∞, which are VASP's.", "check_against_measurements": {"summary": "This method failed its check, against internal photoemission from one group on 12 channels and photoemission from seven groups on silicon. Between channels, a change in the insulator's conduction edge over the channel's valence edge was 0.68 eV off (root mean square), where 0.5 was allowed and predicting no change gives 0.70. A change of insulator was 0.69 eV off for electrons, against 0.64, and 0.87 for holes, against 0.92. Without silica, both were about twice as far off as predicting no change. Against internal photoemission, the conduction edges of insulators other than silica lay 0.5 eV too low on silicon, on average, and 0.5 eV too high on germanium. Barriers for holes were 0.7 eV too high on average, and Al₂O₃'s and HfO₂'s on silicon 0.9 to 2.3 eV too high. Nine of the alloy channels weren't compared, SiGe among them. The channel's gap, which the barrier for electrons subtracts, is unchecked, as are the density, the permittivity and the bonds.", "properties": {}}, "caveats": ["The potential feels no long-range field, and it sets where the ions near the interface end up, and so the interface's dipole. Melting eight pairs again in r²SCAN moved their mean barriers by up to 0.7 eV, and the standard errors leave that out.", "A stack has a gap if r²SCAN gives it over 0.3 eV at its one k-point. The others are averaged in, and the mean is unsound if they are the majority.", "By our own rule, a cell is partly crystallised if its cations' strongest Bragg peak is over half a perfect crystal's. Glassy ones have 0.15 to 0.4 of it, and some lie between.", "The hybrid's gaps of these glasses can miss those of real films by about 2 eV either way. Silica's is 9.9 eV against a measured 8.9 (Afanas'ev and Stesmans, 2000)."], "this_stack": {"electron_barrier_ev": -0.123, "hole_barrier_ev": 4.506, "r2scan_gap_at_one_k_point_ev": 0.163}, "mean_of_all_stacks": {"electron_barrier_ev": 0.273, "hole_barrier_ev": 4.11, "percent_with_a_gap": 90.0}, "partly_crystallised": false, "strongest_bragg_peak_of_the_cations": 0.246, "mean_atom_of_the_channel_faces": {"bonds_to_insulator_anions": 1.938, "bonds_to_insulator_cations": 0.062, "bonds_along_the_face": 0.0, "share_with_under_four_bonds": 0.188}, "largest_force_left_ev_angstrom": 0.046, "quench_ps": 14.1, "structure_from_learned_potential": {"lattice_angstrom": [[11.347, 0.0, 0.0], [0.0, 11.347, 0.0], [0.0, 0.0, 32.997]], "sites_fractional": [["Al", 0.9933, 0.0161, 0.4261], ["Ga", 0.2975, 0.2895, 0.427], ["Al", 0.0195, 0.5259, 0.4289], ["Ga", 0.2267, 0.7313, 0.4235], ["Al", 0.5282, 0.9976, 0.438], ["Ga", 0.717, 0.2173, 0.4276], ["Al", 0.5079, 0.4992, 0.4309], ["Ga", 0.723, 0.6942, 0.4294], ["As", 0.1317, 0.3799, 0.3889], ["As", 0.3851, 0.1185, 0.3916], ["As", 0.1191, 0.8801, 0.3863], ["As", 0.3759, 0.6218, 0.3869], ["As", 0.6185, 0.3688, 0.3857], ["As", 0.8678, 0.1297, 0.383], ["As", 0.6295, 0.8631, 0.3905], ["As", 0.8763, 0.6179, 0.384], ["Al", 0.0018, 0.2532, 0.3447], ["Ga", 0.2528, 0.0046, 0.3457], ["Al", 0.9976, 0.7514, 0.3434], ["Ga", 0.2508, 0.5017, 0.3433], ["Al", 0.497, 0.2442, 0.3441], ["Ga", 0.7473, 0.993, 0.345], ["Al", 0.5004, 0.7513, 0.3452], ["Ga", 0.7464, 0.4919, 0.3437], ["As", 0.1246, 0.125, 0.3009], ["As", 0.3754, 0.375, 0.3009], ["As", 0.1246, 0.625, 0.3009], ["As", 0.3754, 0.875, 0.3009], ["As", 0.6246, 0.125, 0.3009], ["As", 0.8754, 0.375, 0.3009], ["As", 0.6246, 0.625, 0.3009], ["As", 0.8754, 0.875, 0.3009], ["Al", 0.0, 0.0, 0.2579], ["Ga", 0.25, 0.25, 0.2579], ["Al", 0.0, 0.5, 0.2579], ["Ga", 0.25, 0.75, 0.2579], ["Al", 0.5, 0.0, 0.2579], ["Ga", 0.75, 0.25, 0.2579], ["Al", 0.5, 0.5, 0.2579], ["Ga", 0.75, 0.75, 0.2579], ["As", 0.1246, 0.375, 0.2149], ["As", 0.3754, 0.125, 0.2149], ["As", 0.1246, 0.875, 0.2149], ["As", 0.3754, 0.625, 0.2149], ["As", 0.6246, 0.375, 0.2149], ["As", 0.8754, 0.125, 0.2149], ["As", 0.6246, 0.875, 0.2149], ["As", 0.8754, 0.625, 0.2149], ["Al", 0.0, 0.25, 0.1719], ["Ga", 0.25, 0.0, 0.1719], ["Al", 0.0, 0.75, 0.1719], ["Ga", 0.25, 0.5, 0.1719], ["Al", 0.5, 0.25, 0.1719], ["Ga", 0.75, 0.0, 0.1719], ["Al", 0.5, 0.75, 0.1719], ["Ga", 0.75, 0.5, 0.1719], ["As", 0.1246, 0.125, 0.129], ["As", 0.3754, 0.375, 0.129], ["As", 0.1246, 0.625, 0.129], ["As", 0.3754, 0.875, 0.129], ["As", 0.6246, 0.125, 0.129], ["As", 0.8754, 0.375, 0.129], ["As", 0.6246, 0.625, 0.129], ["As", 0.8754, 0.875, 0.129], ["Al", 0.9987, 0.9999, 0.0848], ["Ga", 0.2488, 0.253, 0.0859], ["Al", 0.9981, 0.5045, 0.0839], ["Ga", 0.2469, 0.7551, 0.0858], ["Al", 0.504, 0.9978, 0.0853], ["Ga", 0.7523, 0.2481, 0.0857], ["Al", 0.4976, 0.5045, 0.0875], ["Ga", 0.7513, 0.7486, 0.0842], ["As", 0.1195, 0.372, 0.0402], ["As", 0.3818, 0.1319, 0.0429], ["As", 0.1121, 0.8635, 0.0425], ["As", 0.3863, 0.6396, 0.0458], ["As", 0.6209, 0.3765, 0.0459], ["As", 0.8788, 0.1338, 0.0408], ["As", 0.6172, 0.8655, 0.0419], ["As", 0.8874, 0.6376, 0.0379], ["Al", 0.0258, 0.2235, 0.9915], ["Ga", 0.2132, 0.029, 0.0155], ["Al", 0.9715, 0.7753, 0.9741], ["Ga", 0.2723, 0.4933, 0.0111], ["Al", 0.4877, 0.2747, 0.9986], ["Ga", 0.7769, 0.9696, 0.0075], ["Al", 0.5063, 0.7367, 0.9834], ["Ga", 0.7604, 0.4931, 0.0075], ["Ti", 0.1095, 0.1879, 0.4983], ["O", 0.4517, 0.4532, 0.9026], ["O", 0.2424, 0.9119, 0.7366], ["Si", 0.1844, 0.8267, 0.7044], ["O", 0.9322, 0.4783, 0.47], ["O", 0.7659, 0.23, 0.9207], ["O", 0.6208, 0.1092, 0.449], ["O", 0.8548, 0.7078, 0.5563], ["O", 0.8228, 0.7073, 0.4786], ["O", 0.3873, 0.2024, 0.6048], ["Ti", 0.2603, 0.7238, 0.9373], ["O", 0.734, 0.4408, 0.8262], ["Ti", 0.37, 0.5984, 0.56], ["Ti", 0.0179, 0.7106, 0.5852], ["Ti", 0.444, 0.1887, 0.6629], ["O", 0.507, 0.4564, 0.8233], ["Si", 0.0594, 0.2244, 0.6705], ["O", 0.6122, 0.5953, 0.449], ["O", 0.5231, 0.9083, 0.8965], ["O", 0.6222, 0.8009, 0.9574], ["Ti", 0.475, 0.1674, 0.8418], ["O", 0.3001, 0.5235, 0.8477], ["O", 0.442, 0.4633, 0.7245], ["O", 0.7929, 0.9455, 0.5321], ["O", 0.308, 0.929, 0.5318], ["O", 0.8186, 0.4453, 0.5309], ["O", 0.9465, 0.7561, 0.866], ["O", 0.2899, 0.8493, 0.8166], ["O", 0.1022, 0.0604, 0.5309], ["O", 0.0081, 0.8718, 0.5924], ["O", 0.6169, 0.5957, 0.772], ["O", 0.6809, 0.0223, 0.9407], ["O", 0.569, 0.1093, 0.6348], ["O", 0.9006, 0.9302, 0.4556], ["Ti", 0.4919, 0.7203, 0.7726], ["Si", 0.645, 0.8915, 0.9219], ["O", 0.0966, 0.6525, 0.6298], ["O", 0.5238, 0.6722, 0.7093], ["O", 0.7664, 0.6144, 0.8781], ["O", 0.2901, 0.7523, 0.6802], ["O", 0.2716, 0.3142, 0.731], ["O", 0.5359, 0.2076, 0.7088], ["O", 0.0266, 0.5933, 0.5369], ["O", 0.786, 0.5254, 0.7011], ["O", 0.3755, 0.3441, 0.6602], ["O", 0.1507, 0.272, 0.6364], ["Si", 0.8287, 0.5034, 0.8559], ["O", 0.4491, 0.4715, 0.5463], ["O", 0.9656, 0.3003, 0.9524], ["O", 0.1118, 0.9014, 0.6711], ["Ti", 0.4702, 0.7503, 0.6638], ["Si", 0.8357, 0.7291, 0.8967], ["O", 0.2911, 0.1125, 0.769], ["Si", 0.3793, 0.8353, 0.5035], ["O", 0.368, 0.7957, 0.9667], ["O", 0.5812, 0.0345, 0.5531], ["O", 0.7507, 0.8439, 0.8936], ["Ti", 0.1574, 0.668, 0.5093], ["Ti", 0.6679, 0.4162, 0.6122], ["O", 0.1346, 0.1237, 0.9824], ["Si", 0.6457, 0.1576, 0.926], ["O", 0.6686, 0.5569, 0.5848], ["Ti", 0.1598, 0.9254, 0.5521], ["Ti", 0.7964, 0.6719, 0.6758], ["O", 0.116, 0.1636, 0.711], ["O", 0.6446, 0.3913, 0.7557], ["O", 0.1202, 0.6754, 0.8193], ["Ti", 0.4254, 0.8607, 0.8571], ["O", 0.6044, 0.4407, 0.6639], ["Si", 0.9517, 0.8176, 0.7425], ["Ti", 0.8197, 0.0634, 0.7215], ["O", 0.7855, 0.234, 0.7118], ["O", 0.6573, 0.7109, 0.6486], ["O", 0.245, 0.2682, 0.48], ["O", 0.5234, 0.8974, 0.6554], ["O", 0.0438, 0.8257, 0.5145], ["Si", 0.8777, 0.3608, 0.4951], ["O", 0.2734, 0.5007, 0.6033], ["Ti", 0.5178, 0.1748, 0.57], ["Si", 0.424, 0.5001, 0.9473], ["O", 0.9808, 0.1181, 0.6509], ["O", 0.8992, 0.9054, 0.9828], ["O", 0.3132, 0.7496, 0.8829], ["Ti", 0.721, 0.7013, 0.5941], ["O", 0.8848, 0.6969, 0.9403], ["O", 0.9885, 0.2861, 0.511], ["O", 0.2406, 0.5128, 0.6864], ["Ti", 0.0599, 0.9836, 0.6301], ["O", 0.5504, 0.2113, 0.7966], ["O", 0.1123, 0.6322, 0.4518], ["Ti", 0.2444, 0.6132, 0.6436], ["O", 0.2609, 0.5521, 0.5183], ["Si", 0.251, 0.1721, 0.7275], ["O", 0.0764, 0.1205, 0.4516], ["Si", 0.6251, 0.4716, 0.7977], ["O", 0.4061, 0.4033, 0.4563], ["Ti", 0.361, 0.36, 0.5132], ["O", 0.784, 0.289, 0.471], ["O", 0.7216, 0.0811, 0.7619], ["O", 0.9369, 0.9604, 0.7384], ["O", 0.3273, 0.1171, 0.6887], ["Ti", 0.8317, 0.3702, 0.6848], ["O", 0.7215, 0.9498, 0.6099], ["O", 0.3516, 0.6544, 0.7779], ["Si", 0.9796, 0.6901, 0.8245], ["O", 0.3745, 0.2905, 0.8529], ["Si", 0.6349, 0.9873, 0.6471], ["O", 0.8796, 0.4076, 0.8871], ["O", 0.5084, 0.7573, 0.8279], ["O", 0.4263, 0.7259, 0.5314], ["O", 0.2891, 0.5606, 0.9518], ["Si", 0.4042, 0.4301, 0.8565], ["O", 0.5189, 0.5903, 0.9643], ["O", 0.4672, 0.9024, 0.4737], ["O", 0.5599, 0.2114, 0.9595], ["O", 0.6152, 0.2944, 0.5836], ["O", 0.4681, 0.8733, 0.757], ["O", 0.3967, 0.3922, 0.9805], ["O", 0.8111, 0.3709, 0.6308], ["Si", 0.3287, 0.4104, 0.7016], ["O", 0.0764, 0.7584, 0.7271], ["O", 0.5784, 0.1546, 0.8824], ["O", 0.8727, 0.6805, 0.6284], ["O", 0.1887, 0.0029, 0.6015], ["O", 0.4218, 0.0159, 0.831], ["Ti", 0.8748, 0.5882, 0.5165], ["O", 0.7243, 0.9952, 0.6849], ["O", 0.1861, 0.7367, 0.5623], ["O", 0.9281, 0.7677, 0.7873], ["Si", 0.6811, 0.9373, 0.5619], ["O", 0.1165, 0.7604, 0.9531], ["O", 0.2445, 0.3187, 0.5535], ["Ti", 0.5872, 0.5121, 0.7144], ["Ti", 0.2723, 0.6732, 0.8275], ["O", 0.8457, 0.7701, 0.7134], ["Ti", 0.8883, 0.8519, 0.5006], ["O", 0.407, 0.6678, 0.6209], ["O", 0.9288, 0.5564, 0.8257], ["Ti", 0.2708, 0.3293, 0.6062], ["O", 0.6344, 0.8009, 0.5629], ["O", 0.4551, 0.238, 0.5243], ["O", 0.9855, 0.3394, 0.6857], ["Ti", 0.3394, 0.9539, 0.7778], ["Si", 0.8477, 0.3446, 0.9304], ["O", 0.2708, 0.7715, 0.4773], ["Ti", 0.634, 0.2192, 0.7504], ["O", 0.7738, 0.4357, 0.9578]]}, "structure_after_r2scan": {"lattice_angstrom": [[11.347, 0.0, 0.0], [0.0, 11.347, 0.0], [0.0, 0.0, 32.997]], "sites_fractional": [["Al", 0.993, 0.0168, 0.4241], ["Ga", 0.2949, 0.2883, 0.4261], ["Al", 0.0155, 0.5232, 0.4275], ["Ga", 0.2271, 0.7324, 0.4223], ["Al", 0.5236, 0.9969, 0.4379], ["Ga", 0.7124, 0.2138, 0.4279], ["Al", 0.5075, 0.4994, 0.4314], ["Ga", 0.719, 0.695, 0.4292], ["As", 0.1302, 0.3783, 0.3886], ["As", 0.3831, 0.1182, 0.3918], ["As", 0.1195, 0.8801, 0.3858], ["As", 0.375, 0.6208, 0.3873], ["As", 0.6181, 0.3681, 0.3867], ["As", 0.8626, 0.1285, 0.3829], ["As", 0.6273, 0.863, 0.3909], ["As", 0.873, 0.6195, 0.3843], ["Al", 0.9993, 0.2507, 0.3443], ["Ga", 0.2531, 0.0044, 0.3446], ["Al", 0.9964, 0.7504, 0.343], ["Ga", 0.2499, 0.5007, 0.3427], ["Al", 0.4968, 0.2445, 0.344], ["Ga", 0.7449, 0.9913, 0.344], ["Al", 0.4998, 0.7505, 0.3448], ["Ga", 0.7452, 0.4912, 0.3434], ["As", 0.1246, 0.125, 0.3009], ["As", 0.3754, 0.375, 0.3009], ["As", 0.1246, 0.625, 0.3009], ["As", 0.3754, 0.875, 0.3009], ["As", 0.6246, 0.125, 0.3009], ["As", 0.8754, 0.375, 0.3009], ["As", 0.6246, 0.625, 0.3009], ["As", 0.8754, 0.875, 0.3009], ["Al", 0.0, 0.0, 0.2579], ["Ga", 0.25, 0.25, 0.2579], ["Al", 0.0, 0.5, 0.2579], ["Ga", 0.25, 0.75, 0.2579], ["Al", 0.5, 0.0, 0.2579], ["Ga", 0.75, 0.25, 0.2579], ["Al", 0.5, 0.5, 0.2579], ["Ga", 0.75, 0.75, 0.2579], ["As", 0.1246, 0.375, 0.2149], ["As", 0.3754, 0.125, 0.2149], ["As", 0.1246, 0.875, 0.2149], ["As", 0.3754, 0.625, 0.2149], ["As", 0.6246, 0.375, 0.2149], ["As", 0.8754, 0.125, 0.2149], ["As", 0.6246, 0.875, 0.2149], ["As", 0.8754, 0.625, 0.2149], ["Al", 0.0, 0.25, 0.1719], ["Ga", 0.25, 0.0, 0.1719], ["Al", 0.0, 0.75, 0.1719], ["Ga", 0.25, 0.5, 0.1719], ["Al", 0.5, 0.25, 0.1719], ["Ga", 0.75, 0.0, 0.1719], ["Al", 0.5, 0.75, 0.1719], ["Ga", 0.75, 0.5, 0.1719], ["As", 0.1246, 0.125, 0.129], ["As", 0.3754, 0.375, 0.129], ["As", 0.1246, 0.625, 0.129], ["As", 0.3754, 0.875, 0.129], ["As", 0.6246, 0.125, 0.129], ["As", 0.8754, 0.375, 0.129], ["As", 0.6246, 0.625, 0.129], ["As", 0.8754, 0.875, 0.129], ["Al", 0.9996, 0.9999, 0.085], ["Ga", 0.2499, 0.2512, 0.086], ["Al", 0.9983, 0.5033, 0.0839], ["Ga", 0.2468, 0.7549, 0.0864], ["Al", 0.5034, 0.9976, 0.0855], ["Ga", 0.7522, 0.2485, 0.0863], ["Al", 0.499, 0.5028, 0.0874], ["Ga", 0.7513, 0.7479, 0.0847], ["As", 0.1187, 0.3688, 0.0402], ["As", 0.3816, 0.1298, 0.0425], ["As", 0.1114, 0.8614, 0.0425], ["As", 0.3865, 0.6392, 0.0459], ["As", 0.6216, 0.3741, 0.0454], ["As", 0.8799, 0.1348, 0.0411], ["As", 0.6158, 0.8634, 0.0421], ["As", 0.8867, 0.6369, 0.0375], ["Al", 0.0266, 0.2221, 0.9913], ["Ga", 0.213, 0.0257, 0.0153], ["Al", 0.9684, 0.7708, 0.9758], ["Ga", 0.2728, 0.4897, 0.0128], ["Al", 0.4884, 0.2717, 0.9991], ["Ga", 0.7797, 0.9674, 0.0108], ["Al", 0.5047, 0.7342, 0.9845], ["Ga", 0.758, 0.4936, 0.007], ["Ti", 0.1059, 0.1878, 0.495], ["O", 0.45, 0.447, 0.9039], ["O", 0.2408, 0.8979, 0.7381], ["Si", 0.1842, 0.8252, 0.7022], ["O", 0.9289, 0.476, 0.4691], ["O", 0.7633, 0.2313, 0.9192], ["O", 0.6182, 0.1057, 0.4506], ["O", 0.8602, 0.699, 0.5586], ["O", 0.8218, 0.7083, 0.4801], ["O", 0.382, 0.2009, 0.6044], ["Ti", 0.2572, 0.7202, 0.9389], ["O", 0.738, 0.4402, 0.8244], ["Ti", 0.3653, 0.5973, 0.5604], ["Ti", 0.0299, 0.7083, 0.5809], ["Ti", 0.4363, 0.1845, 0.6626], ["O", 0.5107, 0.4453, 0.8255], ["Si", 0.0531, 0.2216, 0.6711], ["O", 0.6116, 0.5947, 0.4504], ["O", 0.5232, 0.9023, 0.8953], ["O", 0.6183, 0.8004, 0.9574], ["Ti", 0.4697, 0.163, 0.842], ["O", 0.3049, 0.5208, 0.8473], ["O", 0.4312, 0.4605, 0.7255], ["O", 0.7944, 0.9451, 0.5333], ["O", 0.3058, 0.925, 0.5331], ["O", 0.8173, 0.4431, 0.5304], ["O", 0.9454, 0.7571, 0.8646], ["O", 0.2825, 0.8486, 0.8178], ["O", 0.0966, 0.0507, 0.5241], ["O", 0.013, 0.8687, 0.5935], ["O", 0.6092, 0.5908, 0.7729], ["O", 0.6777, 0.0219, 0.9383], ["O", 0.5614, 0.1061, 0.6342], ["O", 0.9107, 0.9305, 0.4573], ["Ti", 0.4864, 0.7181, 0.7737], ["Si", 0.6444, 0.8894, 0.9219], ["O", 0.0902, 0.6483, 0.6279], ["O", 0.5234, 0.6686, 0.7092], ["O", 0.7677, 0.6136, 0.8769], ["O", 0.2857, 0.7448, 0.6791], ["O", 0.2641, 0.3094, 0.7316], ["O", 0.5311, 0.2066, 0.708], ["O", 0.0288, 0.587, 0.5345], ["O", 0.7701, 0.5203, 0.7016], ["O", 0.3682, 0.339, 0.6609], ["O", 0.1446, 0.2654, 0.6365], ["Si", 0.8308, 0.5027, 0.8551], ["O", 0.4453, 0.4688, 0.5486], ["O", 0.9646, 0.2965, 0.9516], ["O", 0.1313, 0.9151, 0.6689], ["Ti", 0.4723, 0.7436, 0.6617], ["Si", 0.8368, 0.728, 0.8962], ["O", 0.2826, 0.1066, 0.7694], ["Si", 0.3758, 0.8331, 0.5036], ["O", 0.3662, 0.7932, 0.967], ["O", 0.5773, 0.0316, 0.5526], ["O", 0.7497, 0.8411, 0.8935], ["Ti", 0.1586, 0.6573, 0.506], ["Ti", 0.6563, 0.4165, 0.6128], ["O", 0.1344, 0.1212, 0.9824], ["Si", 0.6443, 0.1575, 0.9254], ["O", 0.6672, 0.5541, 0.584], ["Ti", 0.1546, 0.9276, 0.5504], ["Ti", 0.7744, 0.6707, 0.6776], ["O", 0.1088, 0.1605, 0.7116], ["O", 0.6373, 0.386, 0.7561], ["O", 0.1235, 0.6711, 0.8204], ["Ti", 0.4161, 0.8572, 0.8592], ["O", 0.5856, 0.4491, 0.6621], ["Si", 0.9473, 0.8148, 0.7397], ["Ti", 0.8161, 0.0622, 0.7189], ["O", 0.7808, 0.2332, 0.7107], ["O", 0.64, 0.7102, 0.646], ["O", 0.2419, 0.2695, 0.4797], ["O", 0.5141, 0.8958, 0.6555], ["O", 0.0413, 0.8155, 0.5183], ["Si", 0.8756, 0.3588, 0.4943], ["O", 0.2679, 0.4958, 0.6037], ["Ti", 0.5115, 0.1732, 0.5692], ["Si", 0.4231, 0.4975, 0.9485], ["O", 0.9712, 0.1156, 0.6526], ["O", 0.8945, 0.901, 0.983], ["O", 0.306, 0.7483, 0.8836], ["Ti", 0.7201, 0.6978, 0.5934], ["O", 0.887, 0.6953, 0.9394], ["O", 0.9876, 0.2856, 0.5108], ["O", 0.231, 0.5069, 0.686], ["Ti", 0.0581, 0.9867, 0.6292], ["O", 0.5446, 0.2005, 0.7953], ["O", 0.1118, 0.6279, 0.4509], ["Ti", 0.2377, 0.6082, 0.6435], ["O", 0.2619, 0.5418, 0.5168], ["Si", 0.2439, 0.1674, 0.728], ["O", 0.0739, 0.129, 0.4474], ["Si", 0.6239, 0.4672, 0.7982], ["O", 0.4049, 0.4032, 0.4574], ["Ti", 0.3561, 0.3645, 0.5125], ["O", 0.7819, 0.2842, 0.4715], ["O", 0.7216, 0.0787, 0.7601], ["O", 0.9327, 0.9573, 0.7344], ["O", 0.3216, 0.1125, 0.6895], ["Ti", 0.8293, 0.3699, 0.6856], ["O", 0.7132, 0.9446, 0.6096], ["O", 0.346, 0.6535, 0.7757], ["Si", 0.9828, 0.6899, 0.8238], ["O", 0.3698, 0.286, 0.8532], ["Si", 0.6262, 0.9841, 0.6463], ["O", 0.8805, 0.4068, 0.8864], ["O", 0.4883, 0.7422, 0.8299], ["O", 0.423, 0.7224, 0.5312], ["O", 0.2887, 0.5583, 0.952], ["Si", 0.4047, 0.4243, 0.8579], ["O", 0.5193, 0.588, 0.9646], ["O", 0.4626, 0.9011, 0.4739], ["O", 0.5584, 0.2109, 0.9588], ["O", 0.6079, 0.2923, 0.5845], ["O", 0.4689, 0.8736, 0.76], ["O", 0.3965, 0.3904, 0.9818], ["O", 0.7974, 0.3689, 0.6326], ["Si", 0.3198, 0.4056, 0.702], ["O", 0.0664, 0.7589, 0.7192], ["O", 0.5753, 0.1548, 0.8816], ["O", 0.8553, 0.6772, 0.6329], ["O", 0.1765, 0.0204, 0.5974], ["O", 0.4136, 0.013, 0.8328], ["Ti", 0.8734, 0.5855, 0.5161], ["O", 0.7158, 0.9924, 0.6841], ["O", 0.19, 0.7252, 0.5615], ["O", 0.9396, 0.7686, 0.7856], ["Si", 0.6781, 0.9351, 0.561], ["O", 0.1146, 0.7547, 0.9555], ["O", 0.2386, 0.3163, 0.5535], ["Ti", 0.5766, 0.5078, 0.715], ["Ti", 0.2766, 0.6702, 0.8278], ["O", 0.8321, 0.7642, 0.7158], ["Ti", 0.8885, 0.8512, 0.5011], ["O", 0.3996, 0.6628, 0.62], ["O", 0.9299, 0.557, 0.8246], ["Ti", 0.2638, 0.3254, 0.6056], ["O", 0.6369, 0.7966, 0.5605], ["O", 0.4492, 0.2387, 0.5247], ["O", 0.9834, 0.3404, 0.6857], ["Ti", 0.3347, 0.9492, 0.779], ["Si", 0.8477, 0.3436, 0.9299], ["O", 0.2669, 0.7692, 0.4776], ["Ti", 0.6288, 0.2145, 0.7499], ["O", 0.7757, 0.4357, 0.9573]]}, "definitions": "The barrier for holes is the channel's valence edge less the insulator's, and that for electrons is the insulator's conduction edge less the channel's. By our own rule, the glass's valence edge passes over one filled level for every 20 anions, which in oxides usually puts it 0.2 to 0.7 eV under the highest, and with nitrogen can put it further. Its conduction edge passes over up to as many empty levels that are spread over fewer than ten atoms.", "run_times": ["r²SCAN and HSE06 on the channel's crystal in our DFT code (8 atoms): 41 s on 16 vCPUs (AMD EPYC).", "melt, quench and vibrations of the glass with PET-MAD, 6 runs (105 atoms): 3,016 to 3,149 s each on 4 vCPUs (AMD EPYC).", "r²SCAN relaxation of the glass in our DFT code, 6 runs (105 atoms): 225 to 812 s each on 16 vCPUs (AMD EPYC, Intel Xeon).", "levels of the glass in our DFT code, once with HSE06 and twice with dielectric-dependent PBE0, 6 runs (105 atoms): 251 to 456 s each on 16 vCPUs (AMD EPYC, Intel Xeon).", "melt and quench of the insulator on the channel with PET-MAD, 10 runs (235 atoms): 505 to 1,388 s each on 16 vCPUs (AMD EPYC, Intel Xeon).", "r²SCAN relaxation of the stack in our DFT code, 10 runs (235 atoms): 285 to 1,510 s each on 16 vCPUs (AMD EPYC, Intel Xeon)."]}